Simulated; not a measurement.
{"formula": "Au5InSb", "space_group": "P4/mmm", "property": "relaxed structure and formation energy", "method": {"name": "r²SCAN", "program": "dft", "known_error": "On alloys and other crystals with few anions or none in our tests, it missed measured formation enthalpies by 0.05 eV per atom and volumes by 1.5% on average. Its competing phases and elements may have used any of our builds. Put on one zero, their energies agreed within 0.13 meV per atom in nine of ten, but about one magnetic run in fifty ended in another state."}, "notes": ["A learned potential took the relaxation's first steps, and DFT finished it. No distortion of lower symmetry was looked for, except any that an order of spins or orbitals brings, so the crystal may be unstable against one.", "The values with spin–orbit coupling rest on a further run, with no atom moved. All the others leave it out.", "The hull is built from a list of measured and predicted phases of these elements, in the same method. Most of those were relaxed by a learned potential and then loosely by DFT, which in a few left the potential's cell as it was.", "In our tests the cohesive energies of 22 transition metals missed by 0.4 eV per atom on average, and a compound carries its elements' errors in proportion.", "The states at the Fermi level are averaged over about 0.1 eV.", "A label such as Au1 counts that element's sites, in the structure's order.", "The formation energy is relative to fcc Au, tetragonal In and rhombohedral Sb.", "Our list of phases has no other structure of this formula, so none was compared."], "values": {"formation_energy_eV_per_atom": -0.026, "energy_above_hull_meV_per_atom": 70, "cohesive_energy_eV_per_atom": 3.18, "band_gap_eV": 0.0, "states_at_fermi_level_per_eV_per_atom": 0.32, "unenhanced_sommerfeld_coefficient_mJ_per_K2_per_mol_of_atoms": 0.75, "density_g_per_cm3": 14.26, "volume_Å3_per_atom": 20.31, "magnetic_order": "none", "formation_energy_with_spin_orbit_eV_per_atom": -0.021, "band_gap_with_spin_orbit_eV": 0.0, "states_at_fermi_level_with_spin_orbit_per_eV_per_atom": 0.32, "dimensions_of_bonding": 3, "is_polar": false, "nearest_neighbours_Å": {"Au–Sb": 2.89, "Au–In": 2.93}, "neighbours": {"Au1": "4 In at 2.93 Å and 8 Au at 2.97 Å [cuboctahedron]", "Au2": "2 Sb at 2.89 Å, 6 Au (4 at 2.93 and 2 at 2.97 Å) and 2 In at 2.97 Å", "In": "12 Au (4 at 2.93 and 8 at 2.97 Å) [cuboctahedron]", "Sb": "8 Au at 2.89 Å [distorted cube]"}, "lowest_mixture_of_other_formulas": [{"formula": "Au2InSb", "space_group": "P-6m2", "share_of_atoms": 0.571, "formation_energy_eV_per_atom": -0.167, "structure_is_by_analogy": true}, {"formula": "Au", "share_of_atoms": 0.429}], "energy_above_that_mixture_meV_per_atom": 70}, "structure": {"cell": {"a": 4.138, "c": 8.304}, "sites": [["Au", "1a", 0, 0, 0], ["Au", "4i", 0, 0.5, 0.2573], ["In", "1c", 0.5, 0.5, 0], ["Sb", "1b", 0, 0, 0.5]], "relaxed_in": "r²SCAN", "before_relaxation": {"source": "a calculated one from the Alexandria database", "space_group": "P4/mmm", "cell": {"a": 4.248, "c": 8.131}, "sites": [["Au", "1a", 0, 0, 0], ["Au", "4i", 0, 0.5, 0.2589], ["In", "1c", 0.5, 0.5, 0], ["Sb", "1b", 0, 0, 0.5]]}}, "notes_on_the_results": {"notes": ["No lower state came from starting with parallel or opposed spins."]}, "run_times": {"relaxation_and_ground_state": ["The learned potential PET-MAD, first guess at the structure, which DFT may not use (7 atoms): 18 s on 4 vCPUs (AMD EPYC).", "r²SCAN single point, 11 runs: from 9 s (7 atoms, 64 k-points, spin-polarised) to 28 s (14 atoms, 144 k-points, spin-polarised, light settings) on 4 vCPUs (AMD EPYC), summing to 2.7 min.", "r²SCAN single point (14 atoms, 144 k-points, spin-polarised, light settings): 12 s on 16 vCPUs (AMD EPYC).", "r²SCAN relaxation (7 atoms, 294 k-points, 6 steps): 17 s on 4 vCPUs (AMD EPYC).", "r²SCAN single point with band energies (7 atoms, 294 k-points, bands at 160 k-points): 17 s on 4 vCPUs (AMD EPYC).", "r²SCAN single point with density of states (7 atoms, 128 k-points, 1,024-point k-mesh for the density of states): 14 s on 4 vCPUs (AMD EPYC).", "r²SCAN+SOC single point with density of states (7 atoms, 128 k-points, 1,024-point k-mesh for the density of states): 11 s on 16 vCPUs (AMD EPYC).", "Together these used 21 vCPU-minutes."]}}